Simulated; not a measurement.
{"formula": "La2ReO5", "space_group": "I4/m", "property": "phonon spectrum", "method": {"name": "harmonic phonons by finite displacements in r²SCAN", "program": "The DFT code for the forces and phonopy 4.13 for the interpolation, with our own scripts for the force constants and sums", "known_error": "In our tests of r²SCAN on insulators without moments, the highest optical frequency at Γ, without any longitudinal shift, was typically 1.3% from the measured one (91 crystals) and the entropy at 298 K 1.2% (62), with nine in ten within about 6 and 4%, but one soft polar mode was 30% too low."}, "notes": ["The force constants are from frozen waves at 4 distinct wavevectors, on a superlattice that is at least 12 Å across.", "The LO–TO splitting is from Born charges and ε∞ found by perturbation theory with r²SCAN.", "The sums over the modes are given whether or not the crystal survives to each temperature, and leave out anharmonicity and thermal expansion.", "An instability between the calculated wavevectors could be missed, as could a weak one to a uniform strain.", "The Debye temperature is that of a Debye spectrum with the same mean frequency, and can lie far from the usual one, which rests on the sound waves.", "The dispersion's lines are in the reciprocal axes of the conventional cell, and run from Γ up to the wave that doubles the primitive cell. A point with * is interpolated, which is least sure for the lowest branches, and can make a real mode imaginary. At ζ = 0 the longitudinal modes have their shift for that direction.", "Wavevectors q are in the reciprocal axes of the conventional cell. After ≡ comes the shortest equivalent one.", "The values leave out spin–orbit coupling.", "The remaining notes are on the crystal's structure and ground state.", "The gap in r²SCAN is typically 20 to 30% too narrow, by our tests.", "With spin–orbit coupling a gap in r²SCAN is usually too narrow, so it needn't be nearer the real one than the gap without."], "structure": {"cell": {"a": 8.943, "c": 6.032}, "sites": [["La", "8h", 0.106, 0.3181, 0], ["Re", "4e", 0, 0, 0.314], ["O", "4d", 0, 0.5, 0.25], ["O", "16i", 0.0947, 0.8134, 0.242]], "relaxed_in": "r²SCAN", "starting_structure": "a calculated one from the Materials Project"}, "values": {"has_imaginary_modes": false, "highest_frequency_cm-1": 768, "optical_frequencies_at_gamma_cm-1": [101, 103, 103, 104, 104, 111, 126, 144, 144, 150, 154, 154, 155, 202, 204, 235, 239, 239, 240, 272, 279, 279, 290, 290, 297, 329, 333, 333, 333, 376, 376, 400, 424, 434, 434, 445, 473, 495, 569, 569, 582, 582, 619, 642, 768], "frequencies_at_zone_boundary_cm-1": {"q = (1/2, 1/2, 0)": [63, 66, 73, 81, 100, 114, 117, 118, 122, 125, 128, 131, 140, 152, 156, 169, 180, 208, 219, 234, 237, 245, 267, 304, 306, 308, 314, 315, 326, 331, 350, 355, 357, 358, 404, 406, 440, 459, 472, 501, 520, 530, 568, 570, 626, 649, 694, 766], "q = (0, 0, 1) ≡ (1, 0, 0)": [77, 77, 84, 92, 99, 99, 99, 111, 111, 113, 139, 139, 143, 143, 184, 192, 202, 216, 226, 239, 241, 241, 269, 294, 294, 298, 298, 307, 317, 325, 325, 342, 342, 342, 394, 436, 436, 462, 484, 489, 518, 537, 537, 612, 654, 661, 661, 764], "q = (1/2, 0, 1/2)": [78, 81, 81, 87, 89, 98, 101, 106, 116, 128, 136, 139, 140, 159, 178, 178, 188, 208, 220, 232, 235, 237, 264, 289, 293, 302, 318, 323, 328, 335, 345, 348, 370, 376, 381, 408, 425, 461, 467, 480, 531, 561, 579, 597, 599, 620, 687, 755]}, "dispersion_cm-1": {"(ζ, 0, 0)": {"ζ = 0": [0, 0, 0, 101, 103, 103, 104, 104, 111, 126, 144, 144, 150, 154, 155, 182, 202, 204, 235, 239, 239, 240, 272, 279, 290, 290, 297, 329, 331, 333, 333, 376, 376, 380, 400, 424, 434, 445, 473, 485, 495, 569, 569, 582, 619, 642, 693, 768], "ζ = 1/2*": [50, 51, 89, 95, 96, 99, 109, 113, 117, 119, 129, 130, 144, 155, 167, 180, 205, 207, 220, 227, 240, 244, 268, 292, 293, 303, 309, 316, 323, 333, 338, 351, 364, 371, 394, 413, 451, 457, 475, 492, 495, 551, 556, 589, 640, 649, 681, 766], "ζ = 1": [77, 77, 84, 92, 99, 99, 99, 111, 111, 113, 139, 139, 143, 143, 184, 192, 202, 216, 226, 239, 241, 241, 269, 294, 294, 298, 298, 307, 317, 325, 325, 342, 342, 342, 394, 436, 436, 462, 484, 489, 518, 537, 537, 612, 654, 661, 661, 764]}, "(ζ, ζ, 0)": {"ζ = 0": [0, 0, 0, 101, 103, 103, 104, 104, 111, 126, 144, 144, 150, 154, 155, 182, 202, 204, 235, 239, 239, 240, 272, 279, 290, 290, 297, 329, 331, 333, 333, 376, 376, 380, 400, 424, 434, 445, 473, 485, 495, 569, 569, 582, 619, 642, 693, 768], "ζ = 1/4*": [35, 38, 70, 93, 95, 102, 108, 110, 119, 124, 136, 138, 140, 155, 162, 172, 195, 205, 230, 233, 237, 244, 270, 293, 294, 302, 304, 323, 325, 335, 338, 359, 372, 376, 402, 418, 436, 453, 474, 484, 511, 552, 568, 576, 623, 646, 693, 767], "ζ = 1/2": [63, 66, 73, 81, 100, 114, 117, 118, 122, 125, 128, 131, 140, 152, 156, 169, 180, 208, 219, 234, 237, 245, 267, 304, 306, 308, 314, 315, 326, 331, 350, 355, 357, 358, 404, 406, 440, 459, 472, 501, 520, 530, 568, 570, 626, 649, 694, 766]}, "(0, 0, ζ)": {"ζ = 0": [0, 0, 0, 101, 103, 103, 104, 104, 126, 131, 144, 144, 150, 154, 154, 155, 202, 208, 235, 239, 239, 240, 279, 279, 290, 290, 297, 311, 329, 333, 333, 376, 376, 400, 405, 424, 434, 434, 445, 473, 495, 569, 569, 582, 582, 619, 684, 768], "ζ = 1/2*": [72, 72, 87, 87, 97, 97, 103, 115, 116, 126, 130, 130, 143, 171, 171, 178, 182, 216, 230, 230, 234, 236, 276, 284, 284, 299, 300, 300, 326, 326, 361, 361, 361, 371, 377, 435, 435, 440, 462, 484, 531, 557, 557, 599, 621, 621, 684, 758], "ζ = 1": [77, 77, 84, 92, 99, 99, 99, 111, 111, 113, 139, 139, 143, 143, 184, 192, 202, 216, 226, 239, 241, 241, 269, 294, 294, 298, 298, 307, 317, 325, 325, 342, 342, 342, 394, 436, 436, 462, 484, 489, 518, 537, 537, 612, 654, 661, 661, 764]}}, "density_of_states": {"bin_width_cm-1": 40, "percent_of_modes": [0, 4, 14, 10, 7, 8, 4, 10, 9, 5, 4, 4, 3, 3, 4, 3, 2, 1, 1, 1]}, "mean_frequency_cm-1": 305, "mean_frequency_by_element_cm-1": {"La": 132, "Re": 200, "O": 395}, "debye_temperature_of_the_mean_frequency_K": 585, "widest_gap_cm-1": 59, "branch_groups": [{"branches": 22, "range_cm-1": [0, 247], "kinetic_energy_percent": {"La": 53, "O": 28, "Re": 19}}, {"branches": 25, "range_cm-1": [264, 694], "kinetic_energy_percent": {"O": 91}}, {"branches": 1, "range_cm-1": [753, 768], "kinetic_energy_percent": {"O": 99}}], "zero_point_energy_meV_per_atom": 56.8, "vibrational_free_energy_meV_per_atom": {"50 K": 56, "100 K": 54, "200 K": 43, "298 K": 23, "600 K": -75, "1000 K": -262}, "vibrational_entropy_J_per_K_mol_atoms": {"50 K": 1.8, "100 K": 6.4, "200 K": 15.6, "298 K": 23.0, "600 K": 38.5, "1000 K": 50.8}, "isochoric_heat_capacity_J_per_K_mol_atoms": {"50 K": 4.0, "100 K": 9.6, "200 K": 16.9, "298 K": 20.3, "600 K": 23.5, "1000 K": 24.4}, "isochoric_specific_heat_at_298_K_J_per_g_K": 0.298, "mean_on_site_force_constant_N_per_m": {"La": 173, "Re": 653, "O": 171}, "rms_displacement_along_one_axis_at_298_K_Å": {"La": 0.071, "Re": 0.059, "O": 0.084}, "rms_displacement_along_one_axis_at_0_K_Å": {"La": 0.033, "Re": 0.026, "O": 0.057}, "rms_displacement_by_axis_at_298_K_Å": {"La": {"c": 0.072, "perpendicular to c": 0.071}, "Re": {"c": 0.054, "perpendicular to c": 0.061}, "O": {"c": 0.091, "perpendicular to c": 0.08}}}, "ground_state": {"method": "r²SCAN", "program": "dft", "energy_above_hull_meV_per_atom": 0, "magnetic_order": "none"}, "notes_on_the_results": {"notes": ["The optical frequencies at Γ are without the shift of the longitudinal modes, which takes none above the highest.", "The zone's boundary is listed only where a wave doubles the cell. The softest mode there has 51% of its kinetic energy on Re and 41% on La, and moves the atoms mostly perpendicular to c."]}, "run_times": {"this_property": ["r²SCAN single point, 60 runs: from 12 s (16 atoms, 128 k-points) to 37 s (32 atoms, 64 k-points) on 16 vCPUs (AMD EPYC), summing to 26 min.", "r²SCAN DFPT permittivity and Born charges with their ground state (16 atoms, 96 k-points, further k-points of its own for the field's response): 18 s on 16 vCPUs (AMD EPYC).", "phonopy, phonon spectrum and thermal properties from given force constants (16 atoms): 6 s on 4 vCPUs (AMD EPYC).", "phonopy, phonon density of states from given force constants (16 atoms): 4 s on 4 vCPUs (AMD EPYC).", "phonopy, phonon dispersion from given force constants (16 atoms): 2 s on 4 vCPUs (AMD EPYC).", "Together these used 7.1 vCPU-hours."]}}